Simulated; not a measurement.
{"formula": "Ba4CaMn2MoO12", "space_group": "R3m", "property": "piezoelectric response", "method": {"name": "r²SCAN+U (U = 1.7 eV on Mn and 2.7 eV on Mo), from the Berry phases and stresses of strained cells, the Born charges and the vibrations at Γ, at 0 K, with those charges from Berry phases, and with the electronic permittivity in HSE06, in its magnetic order and averaged over that order's domains", "program": "dft", "known_error": "In our tests of r²SCAN on three crystals like wurtzite, d₃₃ was 2 to 20% from the measured one, and a soft crystal's coefficients, or those whose electrons' and atoms' parts largely cancel, can be much further off; none of those tests was on a magnet."}, "notes": ["Perturbation theory here doesn't take r²SCAN with spin, so the electronic permittivity, on which k² and g rest in part, is HSE06's. In our tests HSE06's electronic permittivity was 5% below the measured one in MnO, and 7 to 25% below PBEsol+U's in four oxides.", "The coefficients are the independent ones of one structural domain, in Voigt's notation, with x along a and y in the plane of a and b. e is for a held strain, and d for a free crystal. Both change sign in the inverted crystal.", "The remaining notes are on the crystal's structure and ground state.", "In our tests on oxides, the gap in r²SCAN with a U missed measured ones by 0.5 eV on average, and was about as often too wide as too narrow.", "r²SCAN+U can choose the wrong magnetic order, or give one to a crystal that really has none."], "caution": "Some of these results are doubtful; see the notes after them.", "structure": {"cell": {"a": 5.85, "c": 29.124}, "sites": [["Ba", "3a", 0, 0, 0], ["Ba", "3a", 0, 0, 0.1431], ["Ba", "3a", 0, 0, 0.4052], ["Ba", "3a", 0, 0, 0.5727], ["Ca", "3a", 0, 0, 0.2801], ["Mn", "3a", 0, 0, 0.6873], ["Mn", "3a", 0, 0, 0.7736], ["Mo", "3a", 0, 0, 0.8651], ["O", "9b", 0.1469, 0.8531, 0.7344], ["O", "9b", 0.1581, 0.8419, 0.8947], ["O", "9b", 0.182, 0.818, 0.32], ["O", "9b", 0.1882, 0.8118, 0.4832]], "relaxed_in": "r²SCAN+U (U = 1.7 eV on Mn and 2.7 eV on Mo)", "starting_structure": "a calculated one from the Materials Project"}, "values": {"largest_longitudinal_e_C_per_m2": 1.24, "largest_longitudinal_d_pC_per_N": 6.9, "largest_shear_d_pC_per_N": null, "size_of_hydrostatic_d_pC_per_N": 7.7, "largest_longitudinal_g_mV_m_per_N": null, "largest_thickness_coupling_k2_percent": 3.8, "largest_shear_thickness_coupling_k2_percent": 1.0, "largest_clamped_film_e31f_C_per_m2": null, "largest_harvesting_figure_GPa": null, "e_C_per_m2": {"e15": -0.09, "e22": 0.33, "e31": 0.56, "e33": 1.24}, "d_pC_per_N": null, "elastic_constants_GPa": {"C11": 175, "C12": 65.8, "C13": 58.6, "C33": 192, "C44": 8.7, "C14": -4.8}}, "ground_state": {"method": "r²SCAN+U", "program": "dft", "energy_above_hull_meV_per_atom": 11, "magnetic_order": "antiferromagnetic"}, "notes_on_the_results": {"notes": ["Strain coefficients, for a free crystal, as calculated but too unsure to count: d₁₅ = −14.2, d₂₂ = 3.6, d₃₁ = 0.9 and d₃₃ = 5.9 pC/N.", "The longitudinal e is largest in size along c, at +1.24 C/m². Of that, −0.06 comes from the electrons with the atoms held, and +1.30 from the atoms' shifts, to which the vibration at 102 cm⁻¹ (83% Ba, by kinetic energy) gives +0.76.", "A plate's most nearly longitudinal thickness vibration has a coupling k² of up to 3.8%, with the plate's normal along c. Along it, the static permittivity with the cell held is 23.2, and the stiffness against stretching is 192 GPa. A shear thickness vibration's k² is up to 1.0%, with the normal along (x, y, z) = (0.00, −0.78, 0.62). Its motion is along (x, y, z) = (0.00, 0.55, 0.83), with an e of 0.34 C/m² in size and a stiffness at zero field of 60.2 GPa. The static permittivity along that normal is 22.3.", "A clamped film's transverse coefficient e₃₁,f is too unsure to count as a result, since a small error in the forces would change it by more than a quarter.", "The strain coefficients d are too unsure to count one by one, since together they would change by more than a quarter with C₁₁, C₂₂, … C₆₆ each 1 GPa stiffer and the vibrations stiffer by their likely error. Most of that change comes from the vibrations, the lowest of which is at 51 cm⁻¹. So stiffened, a plate's largest voltage coefficient g would be 26.7 mV m/N and the largest shear coefficient would be 6.3 pC/N. The largest longitudinal d is less sensitive, and is 6.9 pC/N in size, with the field along (x, y, z) = (0.00, −0.92, 0.40). The hydrostatic coefficient, which is the polarisation that an equal pressure on all sides gives, is less sensitive, and is 7.7 pC/N in size. For a field along the polar axis, in whichever sense gives the larger result, the least of the three principal strain coefficients is 0.9 pC/N, so the crystal swells in every direction.", "Those oversensitive figures came out as follows: e₃₁,f 0.56 C/m², e₃₁,f²/ε 1.6 GPa, a plate's largest g 34.7 mV m/N and the largest shear coefficient 16.0 pC/N.", "A comparison in PBEsol, with a U of 3.9 eV on Mn and 4.38 eV on Mo, on the crystal relaxed again, gave no result. With the atoms free, the lowest eigenvalue of the elastic constants, which counts a shear's constant twice, is −33.0 GPa. That rests on the vibration at 39 cm⁻¹, a small error in which would change it greatly, so the calculation can't tell whether the crystal is mechanically stable. That relaxation, and any run in PBEsol with phonons or Berry phases, count in this record's times, but not in its values."]}, "run_times": {"this_property": ["r²SCAN+U finite-difference Γ-point phonons with their ground state (40 atoms, 36 k-points, spin-polarised): 33 min on 16 vCPUs (AMD EPYC).", "r²SCAN+U single point with Berry-phase polarisation, 82 runs (40 atoms, 75 k-points, spin-polarised): 44 s to 2.7 min each on 16 vCPUs, summing to 2.0 h.", "HSE06 single point (40 atoms, 9 k-points, spin-polarised): 55 s on 16 vCPUs (AMD EPYC).", "HSE06 DFPT permittivity and Born charges with their ground state (40 atoms, 9 k-points, spin-polarised): 39 min on 32 vCPUs (AMD EPYC).", "PBEsol+U single point (40 atoms, 16 k-points, spin-polarised): 35 s on 4 vCPUs (AMD EPYC).", "PBEsol+U single point (40 atoms, 80 k-points, spin-polarised): 39 s on 16 vCPUs (AMD EPYC).", "PBEsol+U relaxation (40 atoms, 16 k-points, spin-polarised, 8 steps): 19 s on 16 vCPUs (AMD EPYC).", "PBEsol+U single point with band energies, 2 runs (40 atoms, 80 k-points, spin-polarised): 73 s (bands at 28 k-points) and 98 s (bands at 54 k-points) on 16 vCPUs (AMD EPYC).", "PBEsol+U DFPT Γ-point phonons, permittivity and Born charges with their ground state (40 atoms, 36 k-points, further k-points of its own for the field's response, spin-polarised): 7.4 min on 16 vCPUs (AMD EPYC).", "PBEsol+U DFPT Γ-point phonons with their ground state (40 atoms, 120 k-points, spin-polarised): 59 min on 16 vCPUs (AMD EPYC).", "PBEsol+U single point with Berry-phase polarisation, 9 runs (40 atoms, 75 k-points, spin-polarised): 33 to 74 s each on 16 vCPUs (AMD EPYC), summing to 6.6 min.", "Together these used 83 vCPU-hours."]}}